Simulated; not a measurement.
{"formula": "GaP", "space_group": "F-43m", "property": "the electronic and static permittivities, Born charges and optical vibrations at Γ", "method": {"name": "the dielectric response, starting from the crystal as relaxed in r²SCANh", "program": "our DFT code", "run_in": "r²SCANh", "by_quantity": ["birefringence: r²SCANh, of the electrons alone, at long wavelengths; in size", "refractive index: r²SCANh, of the electrons alone, at long wavelengths"], "in_general": "Perturbation theory gives the electronic permittivity and, except in most magnets, the Born charges. Where it can't take the ground state's functional, another stands in. Harmonic vibrations give the ions' part. Against measurements, r²SCAN's electronic permittivity was typically 5% off (HSE06's 2%), at worst 31% high or 66% low, and the top frequency 3%. Across 120 crystals, r²SCAN's static permittivity was typically 4% off below 20, and 21% above. Our DFT code gives the electrons' response and force constants. A repeat uses VASP. Our own scripts take slopes where runs give only forces or Berry phases, impose symmetry and sum rules, find the modes, and apply Gonze and Lee's formulas.", "caveats": ["Our DFT code calculated the response to a field and the vibrations at Γ by perturbation theory in r²SCANh, for the relaxed crystal. The field's k-mesh was a little too coarse. So the response is corrected by two thirds of the change that r²SCAN shows from that mesh to a converged one, since HSE06's electronic permittivity changed by about that share in our tests."]}, "structure": {"cell": {"a": 5.448}, "sites": [["Ga", "4a", 0, 0, 0], ["P", "4c", 0.25, 0.25, 0.25]], "relaxed_in": "r²SCANh", "starting_structure": "a measured one from the Crystallography Open Database"}, "values": {"electronic_permittivity": 8.89, "static_permittivity": 10.9, "refractive_index": 2.981, "birefringence": 0, "lowest_optical_vibration_at_Γ_in_cm⁻¹": 364, "highest_vibration_at_Γ_without_the_longitudinal_shift_in_cm⁻¹": 364, "highest_vibration_at_Γ_with_the_longitudinal_shift_in_cm⁻¹": 403}, "notes_on_the_results": {"notes": ["Our DFT code calculated the response to a field and the vibrations at Γ by perturbation theory in r²SCANh, for the relaxed crystal. The field's k-mesh was a little too coarse. So the response is corrected by two thirds of the change that r²SCAN shows from that mesh to a converged one, since HSE06's electronic permittivity changed by about that share in our tests. Uncorrected, its mean is 8.71.", "Electronic permittivity ε∞, with the ions held: 8.89. Well below the gap and above the vibrations, the mean gives a refractive index of 2.981.", "Born charges in e, as means over directions: Ga +2.17, P −2.17.", "Static permittivity, with the ions free and the cell held: 10.9. The ions' part comes from the vibration at 364 cm⁻¹, whose kinetic energy is 69% P and 31% Ga.", "Optical vibrations at Γ, without the longitudinal shift, in cm⁻¹: 364* (×3). Those marked * are infrared-active. With the field that a long polar wave brings, the highest frequency in any direction is 403 cm⁻¹."]}, "run_times": {"this_calculation": ["Our DFT code, r²SCANh DFPT Γ-point phonons with their ground state (2 atoms, 7×7×7 k-mesh): 27 s on 16 vCPUs (Intel Xeon).", "Our DFT code, r²SCANh single point (2 atoms, 5×5×5 k-mesh): 3 s on 16 vCPUs (Intel Xeon).", "Our DFT code, r²SCANh DFPT permittivity and Born charges with their ground state, 2 runs (2 atoms): 8 s (5×5×5 k-mesh) and 95 s (432 k-points) on 16 vCPUs (Intel Xeon).", "Our DFT code, r²SCAN DFPT permittivity and Born charges with their ground state, 2 runs (2 atoms): 11 s (432 k-points) and 16 s (7×7×7 k-mesh, 8×8×8 k-mesh for the field's response in a reduced basis) on 4 vCPUs (Intel Xeon).", "Together these used 37 vCPU-minutes."]}}